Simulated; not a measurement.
{"formula": "Ni2IrSe4", "space_group": "Imma", "property": "Mössbauer parameters", "of": {"nucleus": "193Ir"}, "method": {"name": "r²SCAN", "program": "dft", "known_error": "These runs use the DFT code's usual PAW data, as the ground state did."}, "notes": ["The hyperfine field rests on the calculated magnetic order, leaves out its orbital and dipolar parts, which can be as large, and isn't given as a value. It has hardly been tested at this nucleus, and may be several times off.", "Spin–orbit coupling is left out, which can move the gradients at and beside Ir. In our tests it moved some heavy elements' by next to nothing, and Bi's in Bi₂Se₃ by over half.", "The gradients are those of the magnetic state, whose order, uneven filling of the orbitals or slight distortion can give a site a gradient or an asymmetry that the structure's symmetry forbids.", "The remaining notes are on the crystal's structure and ground state.", "Without a U, r²SCAN can turn an insulating sulfide or selenide with moments into a metal, as r²SCAN did GaV₄S₈ in our tests, though most such metals had no gap in HSE06 either."], "caution": "The crystal's structure or ground state is in some doubt; see the notes after the results.", "structure": {"cell": {"a": 7.06, "b": 7.24, "c": 10.092}, "sites": [["Ni", "4c", 0.25, 0.25, 0.25], ["Ni", "4e", 0, 0.25, 0.6289], ["Ir", "4a", 0, 0, 0], ["Se", "8h", 0, 0.016, 0.2455], ["Se", "8i", 0.2382, 0.25, 0.0096]], "relaxed_in": "r²SCAN", "starting_structure": "a guess, made by putting other elements into a known structure and scaling its cell"}, "values": {"sites": {"Ir": {"isomer_shift_mm_per_s": -0.56, "quadrupole_splitting_mm_per_s": -1.45, "Vzz_1e21_V_per_m2": -9.35, "asymmetry": 0.14, "Vzz_axis": "at 47° to its shortest bond (to Se)", "contact_hyperfine_field_T": null}}}, "ground_state": {"method": "r²SCAN", "program": "dft", "energy_above_hull_meV_per_atom": 15, "magnetic_order": "ferrimagnetic", "kind_of_order_is_decided_in_this_method": false}, "notes_on_the_results": {"notes": ["The parameters are for atoms at rest. Velocities are for the γ ray of 73 keV. The splitting has the sign of eQVzz, for the ground level's tabulated quadrupole moment Q of +751 mb (Stone, IAEA, INDC(NDS)-0833, 2021).", "At Ir the calculation gives a contact hyperfine field of size 6.3 T.", "By Löwdin's projections in the DFT code, Ir's d orbitals hold 7.92 electrons, and dxy + dx²−y² − (dxz + dyz)/2 − dz² is −0.07, with z along the axis of Vzz. These counts move charge from anions to cations, so they compare only between sites with like neighbours, and to about 0.03 electron. A positive imbalance makes Vzz more positive, but uneven p orbitals, which aren't counted, often outweigh it.", "The isomer shift is against Ir metal, from the density at the nucleus by a straight line that is fitted to the measured shifts of 7 sites. So few sites make the known error itself unsure, and five of them are complex ions, which we calculated in salts of our own choice.", "The remaining notes are on the crystal's structure and ground state.", "DFT often gives a metal weak moments that the real one lacks, so this one's may not be real."]}, "run_times": {"this_property": ["r²SCAN single point with electric field gradients (14 atoms, 9×9×9 k-mesh, spin-polarised): 88 s on 16 vCPUs (Intel Xeon).", "r²SCAN single point with electric field gradients on a coarser k-mesh as a check (14 atoms, 7×7×7 k-mesh, spin-polarised): 76 s on 16 vCPUs (Intel Xeon).", "r²SCAN single point (14 atoms, 384 k-points, spin-polarised): 3.9 min on 16 vCPUs (Intel Xeon).", "Together these used 1.8 vCPU-hours."]}}